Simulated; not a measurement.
{"material": "amorphous Al₀.₅Si₀.₅O₁.₂₇N₀.₃₂ on 4H-SiC", "family": "amorphous insulators on GaN and silicon carbide", "design": {"channel": "4H-SiC", "host": "Al", "guest": "Si", "share": 0.5, "nitrogen": 0.2}, "what": "one periodic stack of amorphous Al₀.₅Si₀.₅O₁.₂₇N₀.₃₂ and 4H-SiC(0001), with two interfaces", "formula": "Al22C120H24N16O65Si142", "method": "Quenched from the melt with the learned potential PET-MAD, and partly relaxed in r²SCAN with the channel's inner planes held. The barriers use this stack's line-up, HSE06 edges for the channel, and dielectric-dependent PBE0 edges for the vibrating glass. The channel is two mirrored halves, whose backs are capped with hydrogen and face each other across a gap.", "check_against_measurements": {"summary": "Barriers for holes were compared with 18 photoemission values from three groups, mostly of simple oxides on GaN. A change of insulator within one group's values was 0.63 eV off, against 1.03 eV for predicting no change, but among the metal oxides alone it was hardly better than predicting no change. Barriers for electrons failed the same check (1.6 eV off, no better than no change), and oxynitrides, the interface's own dipole and the other properties are unchecked.", "properties": {"barrier for holes": {"bar": "missed, with an error in a change of 0.63 eV, where 0.5 was allowed and predicting no change gives 1.03", "least_change_taken_as_resolved": "0.65 eV"}}, "failed": {"barrier for electrons": "an error in a change of 1.63 eV, against a bar of 0.50 and 1.60 for predicting no change"}}, "known_limit": "Against 12 measured cases on GaN and SiC, ten of this method's conduction edges were within about 0.8 eV, as often high as low. MgO's was about 3 eV too low, and that of an oxide of Al and Ti 1.5 eV too high. So a change in the barrier for electrons between insulators was no better than predicting none.", "caveats": ["By our own rule, a cell is partly crystallised if its cations' strongest Bragg peak is over half a perfect crystal's. Glassy ones have 0.15 to 0.4 of it, and some lie between.", "The hybrid's gaps of these glasses can miss those of real films by about 2 eV either way. Silica's is 9.9 eV against a measured 8.9 (Afanas'ev and Stesmans, 2000), and MgO's barriers on GaN are 2.3 eV for holes and 0.1 for electrons, against a measured 1.2 and 2.8 (Supardan and colleagues, 2019)."], "against_photoemission": "This very pair wasn't compared. In the check's Al₂O₃ on 4H-SiC, the insulator's conduction edge over the channel's valence edge is 0.82 eV below one group's measured value, and the barrier for holes is 0.71 eV above one group's measured value. In the check's Al₂Hf₂O₇ on 4H-SiC, the insulator's conduction edge over the channel's valence edge is 0.24 eV below one group's measured value, and the barrier for holes is 1.01 eV above one group's measured value. In the check's SiO₂ on 4H-SiC, the insulator's conduction edge over the channel's valence edge is 0.13 eV above one group's measured value, and the barrier for holes is 0.88 eV above one group's measured value. Nitrogen moves the valence edge, and this design may miss by another amount.", "quench_ps": 13.8, "partly_crystallised": false, "strongest_bragg_peak_of_the_cations": 0.21, "barriers_ev": {"electrons": 1.789, "holes": 1.968}, "r2scan_gap_at_one_k_point_ev": 1.988, "largest_force_left_ev_angstrom": 0.09, "structure_from_learned_potential": {"lattice_angstrom": [[9.228, 5.328, 0.0], [-9.228, 5.328, 0.0], [0.0, 0.0, 44.73]], "sites_fractional": [["Si", 0.9909, 0.4964, 0.6151], ["Si", 0.1683, 0.8452, 0.6139], ["Si", 0.9974, 0.0022, 0.613], ["Si", 0.1658, 0.3368, 0.6134], ["Si", 0.3314, 0.6738, 0.6146], ["Si", 0.3348, 0.1741, 0.6111], ["Si", 0.4987, 0.506, 0.6108], ["Si", 0.656, 0.8336, 0.6149], ["Si", 0.4996, 0.0058, 0.6112], ["Si", 0.6608, 0.3369, 0.613], ["Si", 0.8343, 0.6717, 0.6147], ["Si", 0.8296, 0.1642, 0.6115], ["C", 0.1613, 0.6688, 0.6017], ["C", 0.3341, 0.0071, 0.5977], ["C", 0.1656, 0.1705, 0.5988], ["C", 0.3304, 0.5053, 0.5993], ["C", 0.4958, 0.8362, 0.5983], ["C", 0.499, 0.3386, 0.5974], ["C", 0.667, 0.6724, 0.5998], ["C", 0.8276, 0.9966, 0.5992], ["C", 0.6672, 0.1732, 0.5983], ["C", 0.8293, 0.5023, 0.5998], ["C", 0.9984, 0.8362, 0.5989], ["C", 0.9983, 0.3343, 0.5995], ["Si", 0.1654, 0.6669, 0.5578], ["Si", 0.3331, 0.001, 0.556], ["Si", 0.1664, 0.1672, 0.5564], ["Si", 0.3325, 0.5011, 0.5567], ["Si", 0.4993, 0.8334, 0.5565], ["Si", 0.5002, 0.334, 0.5557], ["Si", 0.6674, 0.6685, 0.557], ["Si", 0.8317, 0.9983, 0.5567], ["Si", 0.6669, 0.1683, 0.5562], ["Si", 0.8327, 0.5005, 0.557], ["Si", 0.9995, 0.8334, 0.5569], ["Si", 1.0, 0.3338, 0.5568], ["C", 0.1667, 0.5, 0.5424], ["C", 0.3333, 0.8333, 0.5424], ["C", 0.1667, 1.0, 0.5424], ["C", 0.3333, 0.3333, 0.5424], ["C", 0.5, 0.6667, 0.5424], ["C", 0.5, 0.1667, 0.5424], ["C", 0.6667, 0.5, 0.5424], ["C", 0.8333, 0.8333, 0.5424], ["C", 0.6667, 1.0, 0.5424], ["C", 0.8333, 0.3333, 0.5424], ["C", 0.0, 0.6667, 0.5424], ["C", 0.0, 0.1667, 0.5424], ["Si", 0.1667, 0.5, 0.5001], ["Si", 0.3333, 0.8333, 0.5001], ["Si", 0.1667, 1.0, 0.5001], ["Si", 0.3333, 0.3333, 0.5001], ["Si", 0.5, 0.6667, 0.5001], ["Si", 0.5, 0.1667, 0.5001], ["Si", 0.6667, 0.5, 0.5001], ["Si", 0.8333, 0.8333, 0.5001], ["Si", 0.6667, 1.0, 0.5001], ["Si", 0.8333, 0.3333, 0.5001], ["Si", 0.0, 0.6667, 0.5001], ["Si", 0.0, 0.1667, 0.5001], ["C", 0.1667, 0.6667, 0.486], ["C", 0.3333, 0.0, 0.486], ["C", 0.1667, 0.1667, 0.486], ["C", 0.3333, 0.5, 0.486], ["C", 0.5, 0.8333, 0.486], ["C", 0.5, 0.3333, 0.486], ["C", 0.6667, 0.6667, 0.486], ["C", 0.8333, 0.0, 0.486], ["C", 0.6667, 0.1667, 0.486], ["C", 0.8333, 0.5, 0.486], ["C", 0.0, 0.8333, 0.486], ["C", 0.0, 0.3333, 0.486], ["Si", 0.1667, 0.6667, 0.4438], ["Si", 0.3333, 0.0, 0.4438], ["Si", 0.1667, 0.1667, 0.4438], ["Si", 0.3333, 0.5, 0.4438], ["Si", 0.5, 0.8333, 0.4438], ["Si", 0.5, 0.3333, 0.4438], ["Si", 0.6667, 0.6667, 0.4438], ["Si", 0.8333, 0.0, 0.4438], ["Si", 0.6667, 0.1667, 0.4438], ["Si", 0.8333, 0.5, 0.4438], ["Si", 0.0, 0.8333, 0.4438], ["Si", 0.0, 0.3333, 0.4438], ["C", 1.0, 0.5, 0.4298], ["C", 0.1667, 0.8333, 0.4298], ["C", 0.0, 0.0, 0.4298], ["C", 0.1667, 0.3333, 0.4298], ["C", 0.3333, 0.6667, 0.4298], ["C", 0.3333, 0.1667, 0.4298], ["C", 0.5, 0.5, 0.4298], ["C", 0.6667, 0.8333, 0.4298], ["C", 0.5, 1.0, 0.4298], ["C", 0.6667, 0.3333, 0.4298], ["C", 0.8333, 0.6667, 0.4298], ["C", 0.8333, 0.1667, 0.4298], ["Si", 1.0, 0.5, 0.3875], ["Si", 0.1667, 0.8333, 0.3875], ["Si", 0.0, 0.0, 0.3875], ["Si", 0.1667, 0.3333, 0.3875], ["Si", 0.3333, 0.6667, 0.3875], ["Si", 0.3333, 0.1667, 0.3875], ["Si", 0.5, 0.5, 0.3875], ["Si", 0.6667, 0.8333, 0.3875], ["Si", 0.5, 1.0, 0.3875], ["Si", 0.6667, 0.3333, 0.3875], ["Si", 0.8333, 0.6667, 0.3875], ["Si", 0.8333, 0.1667, 0.3875], ["C", 0.1667, 0.6667, 0.3734], ["C", 0.3333, 0.0, 0.3734], ["C", 0.1667, 0.1667, 0.3734], ["C", 0.3333, 0.5, 0.3734], ["C", 0.5, 0.8333, 0.3734], ["C", 0.5, 0.3333, 0.3734], ["C", 0.6667, 0.6667, 0.3734], ["C", 0.8333, 0.0, 0.3734], ["C", 0.6667, 0.1667, 0.3734], ["C", 0.8333, 0.5, 0.3734], ["C", 0.0, 0.8333, 0.3734], ["C", 0.0, 0.3333, 0.3734], ["H", 0.1667, 0.6667, 0.3495], ["H", 0.3333, 0.0, 0.3495], ["H", 0.1667, 0.1667, 0.3495], ["H", 0.3333, 0.5, 0.3495], ["H", 0.5, 0.8333, 0.3495], ["H", 0.5, 0.3333, 0.3495], ["H", 0.6667, 0.6667, 0.3495], ["H", 0.8333, 0.0, 0.3495], ["H", 0.6667, 0.1667, 0.3495], ["H", 0.8333, 0.5, 0.3495], ["H", 0.0, 0.8333, 0.3495], ["H", 0.0, 0.3333, 0.3495], ["Si", 0.0037, 0.5005, 0.001], ["Si", 0.1674, 0.8333, 0.0013], ["Si", 0.9984, 0.9978, 0.9947], ["Si", 0.1698, 0.3334, 0.0018], ["Si", 0.3329, 0.6651, 0.0046], ["Si", 0.3356, 0.1736, 0.9997], ["Si", 0.5042, 0.5046, 0.0025], ["Si", 0.6702, 0.8349, 0.0017], ["Si", 0.5021, 0.9972, 0.996], ["Si", 0.665, 0.3297, 0.9997], ["Si", 0.835, 0.6668, 0.0002], ["Si", 0.8382, 0.1724, 0.0011], ["C", 0.1662, 0.6662, 0.0155], ["C", 0.337, 0.0032, 0.0116], ["C", 0.1641, 0.1632, 0.0133], ["C", 0.3338, 0.4998, 0.0163], ["C", 0.5007, 0.8337, 0.0142], ["C", 0.5025, 0.3357, 0.0147], ["C", 0.6709, 0.6696, 0.0154], ["C", 0.8373, 0.0033, 0.0127], ["C", 0.6662, 0.1629, 0.0137], ["C", 0.8355, 0.4983, 0.0132], ["C", 0.0017, 0.8359, 0.0131], ["C", 0.0042, 0.3363, 0.0145], ["Si", 0.1657, 0.6662, 0.0574], ["Si", 0.3347, 0.0014, 0.0554], ["Si", 0.1655, 0.1649, 0.0558], ["Si", 0.3333, 0.4996, 0.0576], ["Si", 0.5006, 0.8344, 0.0566], ["Si", 0.5004, 0.3334, 0.0565], ["Si", 0.6676, 0.6672, 0.0569], ["Si", 0.8348, 0.0007, 0.0558], ["Si", 0.6657, 0.1651, 0.0559], ["Si", 0.8337, 0.4996, 0.0561], ["Si", 0.0004, 0.8349, 0.0557], ["Si", 0.0005, 0.334, 0.0569], ["C", 0.1667, 0.5, 0.0702], ["C", 0.3333, 0.8333, 0.0702], ["C", 0.1667, 1.0, 0.0702], ["C", 0.3333, 0.3333, 0.0702], ["C", 0.5, 0.6667, 0.0702], ["C", 0.5, 0.1667, 0.0702], ["C", 0.6667, 0.5, 0.0702], ["C", 0.8333, 0.8333, 0.0702], ["C", 0.6667, 1.0, 0.0702], ["C", 0.8333, 0.3333, 0.0702], ["C", 0.0, 0.6667, 0.0702], ["C", 0.0, 0.1667, 0.0702], ["Si", 0.1667, 0.5, 0.1126], ["Si", 0.3333, 0.8333, 0.1126], ["Si", 0.1667, 1.0, 0.1126], ["Si", 0.3333, 0.3333, 0.1126], ["Si", 0.5, 0.6667, 0.1126], ["Si", 0.5, 0.1667, 0.1126], ["Si", 0.6667, 0.5, 0.1126], ["Si", 0.8333, 0.8333, 0.1126], ["Si", 0.6667, 1.0, 0.1126], ["Si", 0.8333, 0.3333, 0.1126], ["Si", 0.0, 0.6667, 0.1126], ["Si", 0.0, 0.1667, 0.1126], ["C", 0.1667, 0.6667, 0.1267], ["C", 0.3333, 0.0, 0.1267], ["C", 0.1667, 0.1667, 0.1267], ["C", 0.3333, 0.5, 0.1267], ["C", 0.5, 0.8333, 0.1267], ["C", 0.5, 0.3333, 0.1267], ["C", 0.6667, 0.6667, 0.1267], ["C", 0.8333, 0.0, 0.1267], ["C", 0.6667, 0.1667, 0.1267], ["C", 0.8333, 0.5, 0.1267], ["C", 0.0, 0.8333, 0.1267], ["C", 0.0, 0.3333, 0.1267], ["Si", 0.1667, 0.6667, 0.1689], ["Si", 0.3333, 0.0, 0.1689], ["Si", 0.1667, 0.1667, 0.1689], ["Si", 0.3333, 0.5, 0.1689], ["Si", 0.5, 0.8333, 0.1689], ["Si", 0.5, 0.3333, 0.1689], ["Si", 0.6667, 0.6667, 0.1689], ["Si", 0.8333, 0.0, 0.1689], ["Si", 0.6667, 0.1667, 0.1689], ["Si", 0.8333, 0.5, 0.1689], ["Si", 0.0, 0.8333, 0.1689], ["Si", 0.0, 0.3333, 0.1689], ["C", 1.0, 0.5, 0.1828], ["C", 0.1667, 0.8333, 0.1828], ["C", 0.0, 0.0, 0.1828], ["C", 0.1667, 0.3333, 0.1828], ["C", 0.3333, 0.6667, 0.1828], ["C", 0.3333, 0.1667, 0.1828], ["C", 0.5, 0.5, 0.1828], ["C", 0.6667, 0.8333, 0.1828], ["C", 0.5, 1.0, 0.1828], ["C", 0.6667, 0.3333, 0.1828], ["C", 0.8333, 0.6667, 0.1828], ["C", 0.8333, 0.1667, 0.1828], ["Si", 1.0, 0.5, 0.2252], ["Si", 0.1667, 0.8333, 0.2252], ["Si", 0.0, 0.0, 0.2252], ["Si", 0.1667, 0.3333, 0.2252], ["Si", 0.3333, 0.6667, 0.2252], ["Si", 0.3333, 0.1667, 0.2252], ["Si", 0.5, 0.5, 0.2252], ["Si", 0.6667, 0.8333, 0.2252], ["Si", 0.5, 1.0, 0.2252], ["Si", 0.6667, 0.3333, 0.2252], ["Si", 0.8333, 0.6667, 0.2252], ["Si", 0.8333, 0.1667, 0.2252], ["C", 0.1667, 0.6667, 0.2393], ["C", 0.3333, 0.0, 0.2393], ["C", 0.1667, 0.1667, 0.2393], ["C", 0.3333, 0.5, 0.2393], ["C", 0.5, 0.8333, 0.2393], ["C", 0.5, 0.3333, 0.2393], ["C", 0.6667, 0.6667, 0.2393], ["C", 0.8333, 0.0, 0.2393], ["C", 0.6667, 0.1667, 0.2393], ["C", 0.8333, 0.5, 0.2393], ["C", 0.0, 0.8333, 0.2393], ["C", 0.0, 0.3333, 0.2393], ["H", 0.1667, 0.6667, 0.2632], ["H", 0.3333, 0.0, 0.2632], ["H", 0.1667, 0.1667, 0.2632], ["H", 0.3333, 0.5, 0.2632], ["H", 0.5, 0.8333, 0.2632], ["H", 0.5, 0.3333, 0.2632], ["H", 0.6667, 0.6667, 0.2632], ["H", 0.8333, 0.0, 0.2632], ["H", 0.6667, 0.1667, 0.2632], ["H", 0.8333, 0.5, 0.2632], ["H", 0.0, 0.8333, 0.2632], ["H", 0.0, 0.3333, 0.2632], ["O", 0.6584, 0.3082, 0.9642], ["N", 0.9797, 0.9875, 0.9563], ["O", 0.0828, 0.2641, 0.7558], ["N", 0.4081, 0.0918, 0.7029], ["Si", 0.3797, 0.4694, 0.8493], ["O", 0.4323, 0.8139, 0.8529], ["Si", 0.4294, 0.9671, 0.7217], ["Al", 0.1507, 0.0093, 0.669], ["O", 0.6463, 0.4737, 0.8131], ["O", 0.9339, 0.0103, 0.8996], ["O", 0.7591, 0.5191, 0.9093], ["O", 0.8177, 0.1408, 0.6473], ["O", 0.1186, 0.7993, 0.856], ["O", 0.9927, 0.4579, 0.7415], ["Si", 0.942, 0.0587, 0.8634], ["O", 0.228, 0.4327, 0.8663], ["Al", 0.879, 0.7158, 0.6887], ["Si", 0.6006, 0.9373, 0.7741], ["N", 0.4795, 0.3831, 0.7023], ["O", 0.8404, 0.6693, 0.6512], ["O", 0.3481, 0.3902, 0.9168], ["O", 0.9989, 0.7203, 0.7479], ["O", 0.1995, 0.8526, 0.7984], ["Al", 0.8133, 0.9455, 0.9334], ["Si", 0.1084, 0.7277, 0.8233], ["O", 0.6698, 0.8693, 0.752], ["O", 0.8041, 0.3022, 0.9174], ["Si", 0.8057, 0.4192, 0.8915], ["Al", 0.3335, 0.8714, 0.7744], ["Si", 0.6801, 0.5734, 0.7805], ["O", 0.2046, 0.4268, 0.709], ["O", 0.1878, 0.1747, 0.6929], ["O", 0.266, 0.8581, 0.7371], ["Si", 0.9064, 0.5518, 0.7402], ["O", 0.052, 0.8734, 0.6971], ["O", 0.8315, 0.6611, 0.9648], ["Si", 0.0599, 0.1034, 0.759], ["N", 0.4905, 0.7492, 0.9142], ["O", 0.3432, 0.6881, 0.6513], ["Al", 0.4142, 0.5998, 0.7782], ["Si", 0.1272, 0.4237, 0.7409], ["O", 0.8554, 0.2065, 0.9641], ["N", 0.3886, 0.3163, 0.8545], ["O", 0.014, 0.7944, 0.9124], ["O", 0.7086, 0.0249, 0.9218], ["O", 0.197, 0.6378, 0.8256], ["O", 0.4733, 0.8859, 0.6968], ["O", 0.1847, 0.343, 0.9649], ["Al", 0.2763, 0.1197, 0.8609], ["O", 0.6227, 0.8208, 0.6514], ["O", 0.6599, 0.8238, 0.965], ["O", 0.5346, 0.5509, 0.7601], ["N", 0.9806, 0.5032, 0.8813], ["Si", 0.7746, 0.1543, 0.8277], ["N", 0.4453, 0.7935, 0.7906], ["Al", 0.9748, 0.3366, 0.9356], ["O", 0.8419, 0.9146, 0.8446], ["Si", 0.4709, 0.9804, 0.8607], ["Si", 0.8143, 0.1309, 0.6827], ["N", 0.5176, 0.9968, 0.9575], ["O", 0.2545, 0.545, 0.7605], ["O", 0.4721, 0.6538, 0.6996], ["Si", 0.3706, 0.7062, 0.8243], ["O", 0.3514, 0.2002, 0.649], ["O", 0.2041, 0.0887, 0.7469], ["O", 0.7348, 0.7593, 0.9147], ["Al", 0.8049, 0.4495, 0.8025], ["O", 0.7552, 0.7379, 0.7919], ["Si", 0.5905, 0.6999, 0.8934], ["N", 0.5147, 0.0122, 0.7565], ["O", 0.1861, 0.8886, 0.6487], ["N", 0.4841, 0.5101, 0.9651], ["N", 0.7651, 0.4903, 0.7644], ["O", 0.4961, 0.4967, 0.6475], ["N", 0.5495, 0.5791, 0.868], ["O", 0.369, 0.0378, 0.8488], ["O", 0.1717, 0.3426, 0.6503], ["O", 0.736, 0.017, 0.8004], ["O", 0.3366, 0.2089, 0.9636], ["Al", 0.5581, 0.5715, 0.7158], ["O", 0.1686, 0.8025, 0.9652], ["Al", 0.0815, 0.6995, 0.8884], ["Si", 0.7755, 0.8817, 0.724], ["N", 0.6336, 0.3347, 0.6536], ["Al", 0.0709, 0.9826, 0.9198], ["Al", 0.1146, 0.8877, 0.7336], ["O", 0.7513, 0.9796, 0.6993], ["Al", 0.4942, 0.6725, 0.9502], ["N", 0.7471, 0.72, 0.7135], ["Al", 0.8417, 0.9115, 0.8057], ["Al", 0.2172, 0.281, 0.8909], ["Si", 0.4891, 0.3614, 0.665], ["Al", 0.3394, 0.2051, 0.7163], ["O", 0.4707, 0.9877, 0.8973], ["O", 0.7986, 0.2892, 0.8086], ["O", 0.5078, 0.0161, 0.6469], ["O", 0.2294, 0.1118, 0.9018], ["Si", 0.4806, 0.764, 0.6746], ["O", 0.9457, 0.6086, 0.8161], ["O", 0.9404, 0.9828, 0.7368], ["Si", 0.186, 0.6754, 0.9494], ["N", 0.4, 0.5652, 0.8184], ["O", 0.0418, 0.5106, 0.961], ["O", 0.8639, 0.5419, 0.7033], ["Si", 0.53, 0.9243, 0.923], ["Al", 0.8388, 0.6785, 0.9271], ["Al", 0.6839, 0.1775, 0.9451], ["O", 0.6877, 0.3532, 0.865], ["O", 0.9595, 0.466, 0.651], ["Al", 0.0386, 0.3761, 0.8706], ["O", 0.0105, 0.0137, 0.6491], ["N", 0.9102, 0.196, 0.8529], ["Si", 0.3411, 0.3562, 0.9509], ["O", 0.0113, 0.0385, 0.7919], ["O", 0.1157, 0.1346, 0.8575], ["O", 0.0636, 0.3027, 0.9071], ["O", 0.6276, 0.0765, 0.8466], ["O", 0.326, 0.6664, 0.9659], ["Al", 0.8122, 0.4081, 0.6746], ["Si", 0.1391, 0.2966, 0.6847], ["Al", 0.5876, 0.4282, 0.8517], ["O", 0.9736, 0.2291, 0.6949], ["O", 0.7283, 0.2201, 0.6914], ["O", 0.2062, 0.6979, 0.9151], ["Al", 0.5462, 0.1443, 0.6735]]}, "structure_after_r2scan": {"lattice_angstrom": [[9.228, 5.328, 0.0], [-9.228, 5.328, 0.0], [0.0, 0.0, 44.73]], "sites_fractional": [["Si", 0.9914, 0.4936, 0.6146], ["Si", 0.1683, 0.8424, 0.6133], ["Si", 0.9969, 0.9993, 0.6125], ["Si", 0.1662, 0.3338, 0.6132], ["Si", 0.3317, 0.6709, 0.6141], ["Si", 0.3352, 0.1711, 0.6109], ["Si", 0.4994, 0.5028, 0.6107], ["Si", 0.6562, 0.8302, 0.6141], ["Si", 0.4994, 0.0022, 0.6108], ["Si", 0.6613, 0.3334, 0.6125], ["Si", 0.8349, 0.6689, 0.6143], ["Si", 0.83, 0.1613, 0.6111], ["C", 0.1616, 0.6664, 0.6015], ["C", 0.3345, 0.0044, 0.5974], ["C", 0.1658, 0.1678, 0.5987], ["C", 0.331, 0.5026, 0.5993], ["C", 0.4959, 0.8336, 0.598], ["C", 0.4994, 0.336, 0.5971], ["C", 0.6673, 0.6695, 0.5995], ["C", 0.8278, 0.9944, 0.5988], ["C", 0.6676, 0.1702, 0.5981], ["C", 0.8297, 0.4999, 0.5994], ["C", 0.9984, 0.8337, 0.5986], ["C", 0.9988, 0.3316, 0.5993], ["Si", 0.1655, 0.6665, 0.5577], ["Si", 0.3333, 0.0006, 0.556], ["Si", 0.1665, 0.1668, 0.5565], ["Si", 0.3326, 0.5006, 0.5567], ["Si", 0.4992, 0.833, 0.5563], ["Si", 0.5003, 0.3335, 0.5557], ["Si", 0.6676, 0.6679, 0.5569], ["Si", 0.8318, 0.9978, 0.5566], ["Si", 0.6671, 0.1679, 0.5562], ["Si", 0.8326, 0.4999, 0.5569], ["Si", 0.9994, 0.8329, 0.5567], ["Si", 0.0001, 0.3331, 0.5568], ["C", 0.1667, 0.5, 0.5424], ["C", 0.3333, 0.8333, 0.5424], ["C", 0.1667, 1.0, 0.5424], ["C", 0.3333, 0.3333, 0.5424], ["C", 0.5, 0.6667, 0.5424], ["C", 0.5, 0.1667, 0.5424], ["C", 0.6667, 0.5, 0.5424], ["C", 0.8333, 0.8333, 0.5424], ["C", 0.6667, 1.0, 0.5424], ["C", 0.8333, 0.3333, 0.5424], ["C", 0.0, 0.6667, 0.5424], ["C", 0.0, 0.1667, 0.5424], ["Si", 0.1667, 0.5, 0.5001], ["Si", 0.3333, 0.8333, 0.5001], ["Si", 0.1667, 1.0, 0.5001], ["Si", 0.3333, 0.3333, 0.5001], ["Si", 0.5, 0.6667, 0.5001], ["Si", 0.5, 0.1667, 0.5001], ["Si", 0.6667, 0.5, 0.5001], ["Si", 0.8333, 0.8333, 0.5001], ["Si", 0.6667, 1.0, 0.5001], ["Si", 0.8333, 0.3333, 0.5001], ["Si", 0.0, 0.6667, 0.5001], ["Si", 0.0, 0.1667, 0.5001], ["C", 0.1667, 0.6667, 0.486], ["C", 0.3333, 0.0, 0.486], ["C", 0.1667, 0.1667, 0.486], ["C", 0.3333, 0.5, 0.486], ["C", 0.5, 0.8333, 0.486], ["C", 0.5, 0.3333, 0.486], ["C", 0.6667, 0.6667, 0.486], ["C", 0.8333, 0.0, 0.486], ["C", 0.6667, 0.1667, 0.486], ["C", 0.8333, 0.5, 0.486], ["C", 0.0, 0.8333, 0.486], ["C", 0.0, 0.3333, 0.486], ["Si", 0.1667, 0.6667, 0.4438], ["Si", 0.3333, 0.0, 0.4438], ["Si", 0.1667, 0.1667, 0.4438], ["Si", 0.3333, 0.5, 0.4438], ["Si", 0.5, 0.8333, 0.4438], ["Si", 0.5, 0.3333, 0.4438], ["Si", 0.6667, 0.6667, 0.4438], ["Si", 0.8333, 0.0, 0.4438], ["Si", 0.6667, 0.1667, 0.4438], ["Si", 0.8333, 0.5, 0.4438], ["Si", 0.0, 0.8333, 0.4438], ["Si", 0.0, 0.3333, 0.4438], ["C", 1.0, 0.5, 0.4298], ["C", 0.1667, 0.8333, 0.4298], ["C", 0.0, 0.0, 0.4298], ["C", 0.1667, 0.3333, 0.4298], ["C", 0.3333, 0.6667, 0.4298], ["C", 0.3333, 0.1667, 0.4298], ["C", 0.5, 0.5, 0.4298], ["C", 0.6667, 0.8333, 0.4298], ["C", 0.5, 1.0, 0.4298], ["C", 0.6667, 0.3333, 0.4298], ["C", 0.8333, 0.6667, 0.4298], ["C", 0.8333, 0.1667, 0.4298], ["Si", 1.0, 0.5, 0.3875], ["Si", 0.1667, 0.8333, 0.3875], ["Si", 0.0, 0.0, 0.3875], ["Si", 0.1667, 0.3333, 0.3875], ["Si", 0.3333, 0.6667, 0.3875], ["Si", 0.3333, 0.1667, 0.3875], ["Si", 0.5, 0.5, 0.3875], ["Si", 0.6667, 0.8333, 0.3875], ["Si", 0.5, 1.0, 0.3875], ["Si", 0.6667, 0.3333, 0.3875], ["Si", 0.8333, 0.6667, 0.3875], ["Si", 0.8333, 0.1667, 0.3875], ["C", 0.1667, 0.6667, 0.3734], ["C", 0.3333, 0.0, 0.3734], ["C", 0.1667, 0.1667, 0.3734], ["C", 0.3333, 0.5, 0.3734], ["C", 0.5, 0.8333, 0.3734], ["C", 0.5, 0.3333, 0.3734], ["C", 0.6667, 0.6667, 0.3734], ["C", 0.8333, 0.0, 0.3734], ["C", 0.6667, 0.1667, 0.3734], ["C", 0.8333, 0.5, 0.3734], ["C", 0.0, 0.8333, 0.3734], ["C", 0.0, 0.3333, 0.3734], ["H", 0.1667, 0.6667, 0.3495], ["H", 0.3333, 0.0, 0.3495], ["H", 0.1667, 0.1667, 0.3495], ["H", 0.3333, 0.5, 0.3495], ["H", 0.5, 0.8333, 0.3495], ["H", 0.5, 0.3333, 0.3495], ["H", 0.6667, 0.6667, 0.3495], ["H", 0.8333, 0.0, 0.3495], ["H", 0.6667, 0.1667, 0.3495], ["H", 0.8333, 0.5, 0.3495], ["H", 0.0, 0.8333, 0.3495], ["H", 0.0, 0.3333, 0.3495], ["Si", 0.0032, 0.498, 0.0007], ["Si", 0.167, 0.8305, 0.0007], ["Si", 0.9984, 0.9945, 0.9944], ["Si", 0.1689, 0.3313, 0.0015], ["Si", 0.3325, 0.6635, 0.0042], ["Si", 0.3349, 0.1713, 0.9994], ["Si", 0.5033, 0.5016, 0.0019], ["Si", 0.6702, 0.8322, 0.0015], ["Si", 0.5025, 0.9953, 0.9955], ["Si", 0.6648, 0.3275, 0.9993], ["Si", 0.8344, 0.6634, 0.9997], ["Si", 0.8379, 0.1696, 0.0011], ["C", 0.1661, 0.6643, 0.0153], ["C", 0.3364, 0.0009, 0.0112], ["C", 0.1638, 0.1615, 0.0132], ["C", 0.3331, 0.4981, 0.016], ["C", 0.5008, 0.8317, 0.0139], ["C", 0.5024, 0.3334, 0.0145], ["C", 0.6706, 0.667, 0.015], ["C", 0.837, 0.0009, 0.0125], ["C", 0.6664, 0.1613, 0.0136], ["C", 0.835, 0.496, 0.013], ["C", 0.0014, 0.8327, 0.0128], ["C", 0.0039, 0.3341, 0.0144], ["Si", 0.1656, 0.6657, 0.0572], ["Si", 0.3345, 0.0009, 0.0552], ["Si", 0.1653, 0.1645, 0.0556], ["Si", 0.3331, 0.4993, 0.0574], ["Si", 0.5006, 0.8341, 0.0564], ["Si", 0.5005, 0.3332, 0.0563], ["Si", 0.6674, 0.6665, 0.0567], ["Si", 0.8346, 0.0001, 0.0557], ["Si", 0.6656, 0.1647, 0.0558], ["Si", 0.8337, 0.499, 0.0559], ["Si", 0.0004, 0.8343, 0.0555], ["Si", 0.0006, 0.3337, 0.0568], ["C", 0.1667, 0.5, 0.0702], ["C", 0.3333, 0.8333, 0.0702], ["C", 0.1667, 1.0, 0.0702], ["C", 0.3333, 0.3333, 0.0702], ["C", 0.5, 0.6667, 0.0702], ["C", 0.5, 0.1667, 0.0702], ["C", 0.6667, 0.5, 0.0702], ["C", 0.8333, 0.8333, 0.0702], ["C", 0.6667, 1.0, 0.0702], ["C", 0.8333, 0.3333, 0.0702], ["C", 0.0, 0.6667, 0.0702], ["C", 0.0, 0.1667, 0.0702], ["Si", 0.1667, 0.5, 0.1126], ["Si", 0.3333, 0.8333, 0.1126], ["Si", 0.1667, 1.0, 0.1126], ["Si", 0.3333, 0.3333, 0.1126], ["Si", 0.5, 0.6667, 0.1126], ["Si", 0.5, 0.1667, 0.1126], ["Si", 0.6667, 0.5, 0.1126], ["Si", 0.8333, 0.8333, 0.1126], ["Si", 0.6667, 1.0, 0.1126], ["Si", 0.8333, 0.3333, 0.1126], ["Si", 0.0, 0.6667, 0.1126], ["Si", 0.0, 0.1667, 0.1126], ["C", 0.1667, 0.6667, 0.1267], ["C", 0.3333, 0.0, 0.1267], ["C", 0.1667, 0.1667, 0.1267], ["C", 0.3333, 0.5, 0.1267], ["C", 0.5, 0.8333, 0.1267], ["C", 0.5, 0.3333, 0.1267], ["C", 0.6667, 0.6667, 0.1267], ["C", 0.8333, 0.0, 0.1267], ["C", 0.6667, 0.1667, 0.1267], ["C", 0.8333, 0.5, 0.1267], ["C", 0.0, 0.8333, 0.1267], ["C", 0.0, 0.3333, 0.1267], ["Si", 0.1667, 0.6667, 0.1689], ["Si", 0.3333, 0.0, 0.1689], ["Si", 0.1667, 0.1667, 0.1689], ["Si", 0.3333, 0.5, 0.1689], ["Si", 0.5, 0.8333, 0.1689], ["Si", 0.5, 0.3333, 0.1689], ["Si", 0.6667, 0.6667, 0.1689], ["Si", 0.8333, 0.0, 0.1689], ["Si", 0.6667, 0.1667, 0.1689], ["Si", 0.8333, 0.5, 0.1689], ["Si", 0.0, 0.8333, 0.1689], ["Si", 0.0, 0.3333, 0.1689], ["C", 1.0, 0.5, 0.1828], ["C", 0.1667, 0.8333, 0.1828], ["C", 0.0, 0.0, 0.1828], ["C", 0.1667, 0.3333, 0.1828], ["C", 0.3333, 0.6667, 0.1828], ["C", 0.3333, 0.1667, 0.1828], ["C", 0.5, 0.5, 0.1828], ["C", 0.6667, 0.8333, 0.1828], ["C", 0.5, 1.0, 0.1828], ["C", 0.6667, 0.3333, 0.1828], ["C", 0.8333, 0.6667, 0.1828], ["C", 0.8333, 0.1667, 0.1828], ["Si", 1.0, 0.5, 0.2252], ["Si", 0.1667, 0.8333, 0.2252], ["Si", 0.0, 0.0, 0.2252], ["Si", 0.1667, 0.3333, 0.2252], ["Si", 0.3333, 0.6667, 0.2252], ["Si", 0.3333, 0.1667, 0.2252], ["Si", 0.5, 0.5, 0.2252], ["Si", 0.6667, 0.8333, 0.2252], ["Si", 0.5, 1.0, 0.2252], ["Si", 0.6667, 0.3333, 0.2252], ["Si", 0.8333, 0.6667, 0.2252], ["Si", 0.8333, 0.1667, 0.2252], ["C", 0.1667, 0.6667, 0.2393], ["C", 0.3333, 0.0, 0.2393], ["C", 0.1667, 0.1667, 0.2393], ["C", 0.3333, 0.5, 0.2393], ["C", 0.5, 0.8333, 0.2393], ["C", 0.5, 0.3333, 0.2393], ["C", 0.6667, 0.6667, 0.2393], ["C", 0.8333, 0.0, 0.2393], ["C", 0.6667, 0.1667, 0.2393], ["C", 0.8333, 0.5, 0.2393], ["C", 0.0, 0.8333, 0.2393], ["C", 0.0, 0.3333, 0.2393], ["H", 0.1667, 0.6667, 0.2632], ["H", 0.3333, 0.0, 0.2632], ["H", 0.1667, 0.1667, 0.2632], ["H", 0.3333, 0.5, 0.2632], ["H", 0.5, 0.8333, 0.2632], ["H", 0.5, 0.3333, 0.2632], ["H", 0.6667, 0.6667, 0.2632], ["H", 0.8333, 0.0, 0.2632], ["H", 0.6667, 0.1667, 0.2632], ["H", 0.8333, 0.5, 0.2632], ["H", 0.0, 0.8333, 0.2632], ["H", 0.0, 0.3333, 0.2632], ["O", 0.6573, 0.3043, 0.9639], ["N", 0.981, 0.9817, 0.9558], ["O", 0.0835, 0.2494, 0.7552], ["N", 0.4135, 0.084, 0.7033], ["Si", 0.3781, 0.4532, 0.8491], ["O", 0.4361, 0.8018, 0.8531], ["Si", 0.4336, 0.9585, 0.7218], ["Al", 0.1394, 0.9948, 0.6689], ["O", 0.6485, 0.4594, 0.8123], ["O", 0.9342, 0.9955, 0.899], ["O", 0.7621, 0.5103, 0.9081], ["O", 0.8175, 0.1344, 0.6469], ["O", 0.106, 0.7794, 0.8547], ["O", 0.9923, 0.4426, 0.7404], ["Si", 0.9411, 0.0422, 0.8629], ["O", 0.2234, 0.4126, 0.8654], ["Al", 0.8775, 0.7022, 0.6884], ["Si", 0.6019, 0.923, 0.7739], ["N", 0.4776, 0.3739, 0.7017], ["O", 0.8422, 0.6648, 0.6506], ["O", 0.3433, 0.3781, 0.9161], ["O", 0.9999, 0.7049, 0.747], ["O", 0.199, 0.8358, 0.7975], ["Al", 0.8143, 0.9357, 0.933], ["Si", 0.1072, 0.7109, 0.8223], ["O", 0.6659, 0.854, 0.7508], ["O", 0.8062, 0.294, 0.9173], ["Si", 0.8067, 0.4072, 0.8909], ["Al", 0.3359, 0.8578, 0.7741], ["Si", 0.6807, 0.5584, 0.7797], ["O", 0.2059, 0.4148, 0.7089], ["O", 0.1882, 0.1626, 0.6923], ["O", 0.2696, 0.8449, 0.7365], ["Si", 0.9056, 0.5365, 0.7395], ["O", 0.0501, 0.8597, 0.697], ["O", 0.8299, 0.6538, 0.9643], ["Si", 0.0597, 0.0881, 0.7584], ["N", 0.4909, 0.7425, 0.9139], ["O", 0.3435, 0.6835, 0.6508], ["Al", 0.4144, 0.5857, 0.7784], ["Si", 0.1277, 0.4098, 0.7409], ["O", 0.8547, 0.202, 0.9642], ["N", 0.3901, 0.3017, 0.8528], ["O", 0.0124, 0.7824, 0.9119], ["O", 0.7133, 0.017, 0.9213], ["O", 0.1999, 0.6259, 0.8259], ["O", 0.478, 0.8806, 0.6961], ["O", 0.1812, 0.3397, 0.9642], ["Al", 0.2773, 0.1083, 0.8608], ["O", 0.6219, 0.8139, 0.6506], ["O", 0.661, 0.8189, 0.9646], ["O", 0.5339, 0.5368, 0.76], ["N", 0.9802, 0.4889, 0.8801], ["Si", 0.7743, 0.1388, 0.8264], ["N", 0.4473, 0.7792, 0.7905], ["Al", 0.9775, 0.3275, 0.9358], ["O", 0.8432, 0.8976, 0.8441], ["Si", 0.4714, 0.9684, 0.8599], ["Si", 0.8156, 0.1211, 0.6823], ["N", 0.5208, 0.9938, 0.9568], ["O", 0.2551, 0.5308, 0.7604], ["O", 0.4712, 0.6447, 0.6987], ["Si", 0.373, 0.6934, 0.8245], ["O", 0.3549, 0.1974, 0.6485], ["O", 0.2025, 0.0725, 0.7459], ["O", 0.7325, 0.7472, 0.9143], ["Al", 0.8034, 0.4314, 0.8009], ["O", 0.7582, 0.7239, 0.7905], ["Si", 0.5865, 0.686, 0.8934], ["N", 0.5169, 0.9994, 0.7566], ["O", 0.1844, 0.8847, 0.6481], ["N", 0.4815, 0.5055, 0.9643], ["N", 0.7615, 0.4726, 0.763], ["O", 0.4995, 0.4913, 0.6472], ["N", 0.5473, 0.5652, 0.868], ["O", 0.3602, 0.0161, 0.8491], ["O", 0.1729, 0.3361, 0.6501], ["O", 0.7396, 0.0012, 0.7997], ["O", 0.3343, 0.2053, 0.9634], ["Al", 0.556, 0.5615, 0.7153], ["O", 0.1687, 0.7991, 0.9645], ["Al", 0.0775, 0.6849, 0.8875], ["Si", 0.7741, 0.8693, 0.7234], ["N", 0.6354, 0.3278, 0.6533], ["Al", 0.0716, 0.9705, 0.9197], ["Al", 0.1178, 0.8721, 0.7331], ["O", 0.7532, 0.9681, 0.6982], ["Al", 0.494, 0.6695, 0.9503], ["N", 0.7455, 0.7078, 0.7127], ["Al", 0.8442, 0.8953, 0.8052], ["Al", 0.2106, 0.2647, 0.891], ["Si", 0.4909, 0.355, 0.6645], ["Al", 0.3416, 0.1948, 0.7159], ["O", 0.482, 0.9854, 0.8962], ["O", 0.8021, 0.2731, 0.8066], ["O", 0.5074, 0.0106, 0.6464], ["O", 0.2292, 0.1001, 0.9017], ["Si", 0.4813, 0.7565, 0.674], ["O", 0.9488, 0.5891, 0.8131], ["O", 0.9383, 0.9729, 0.7359], ["Si", 0.184, 0.6707, 0.949], ["N", 0.3999, 0.5509, 0.8185], ["O", 0.0417, 0.5066, 0.9608], ["O", 0.8635, 0.5295, 0.7026], ["Si", 0.5355, 0.9198, 0.9226], ["Al", 0.837, 0.6672, 0.9267], ["Al", 0.6851, 0.1749, 0.9453], ["O", 0.6872, 0.3383, 0.8647], ["O", 0.959, 0.4596, 0.6502], ["Al", 0.0347, 0.3588, 0.87], ["O", 0.0058, 0.0064, 0.6487], ["N", 0.9061, 0.1773, 0.8522], ["Si", 0.3385, 0.3517, 0.9505], ["O", 0.0127, 0.0221, 0.7912], ["O", 0.1153, 0.1202, 0.8572], ["O", 0.0583, 0.2868, 0.9068], ["O", 0.6193, 0.0632, 0.8423], ["O", 0.3261, 0.6659, 0.9655], ["Al", 0.8133, 0.3972, 0.674], ["Si", 0.1411, 0.2861, 0.6843], ["Al", 0.5885, 0.4148, 0.8511], ["O", 0.9753, 0.2189, 0.6941], ["O", 0.73, 0.2103, 0.6911], ["O", 0.2033, 0.6875, 0.9146], ["Al", 0.5476, 0.1359, 0.6735]]}, "definitions": "The barrier for holes is the channel's valence edge less the insulator's, and that for electrons is the insulator's conduction edge less the channel's. By our own rule, the glass's valence edge passes over one filled level for every 20 anions, which in oxides usually puts it 0.2 to 0.7 eV under the highest, and with nitrogen can put it further. Its conduction edge passes over up to as many empty levels that are spread over fewer than ten atoms.", "run_times": ["r²SCAN and HSE06 on the channel's crystal (8 atoms): 8 s on 16 vCPUs (Intel Xeon).", "melt, quench and vibrations of the glass with PET-MAD, 6 runs (124 atoms): 2,225 to 3,241 s each on 4 vCPUs (AMD EPYC).", "r²SCAN relaxation of the glass in the DFT code, 6 runs (124 atoms): 115 to 308 s each on 16 vCPUs (AMD EPYC, Intel Xeon).", "levels of the glass in the DFT code, once with HSE06 and twice with dielectric-dependent PBE0, 6 runs (124 atoms): 202 to 381 s each on 16 vCPUs (AMD EPYC, Intel Xeon).", "melt and quench of the insulator on the channel with PET-MAD, 10 runs (293 atoms): 526 to 2,030 s each on 16 vCPUs (AMD EPYC, Intel Xeon).", "r²SCAN relaxation of the stack in the DFT code, 10 runs (389 atoms): 219 to 579 s each on 16 vCPUs (Intel Xeon)."]}